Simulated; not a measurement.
{"formula": "Zn2TeSe", "space_group": "R3m", "property": "point defect", "of": {"defect": "Li on Zn's site", "site": ["Zn", "3a", 0, 0, 0.4894]}, "method": {"name": "DD-RSH-CAM supercell at one k-point, with the atoms held where r²SCAN+rVV10 left them after a search in PBEsol, and corrected for its size", "program": "VASP 6.6.1, with our DFT code for the band gap and the permittivities, and pydefect 0.10.1 for the correction", "known_error": "Four deep acceptors' levels were 0.4 to 1.2 eV deeper than measured."}, "notes": ["Only the nearest neighbours are listed, so longer bonds may be left out.", "A shallow level's depth isn't the hybrid's own, since the model takes its mass and permittivity from the study in r²SCAN.", "The remaining notes are on the crystal's structure and ground state.", "Without spin–orbit coupling, a narrow gap in r²SCAN+rVV10 of a compound of Sb, Te, Hg or Tl can be too wide as well as too narrow.", "With spin–orbit coupling a gap in r²SCAN+rVV10 is usually too narrow, so it needn't be nearer the real one than the gap without."], "caution": "Some of these results are doubtful; see the notes after them.", "structure": {"cell": {"a": 4.151, "c": 20.311}, "sites": [["Zn", "3a", 0, 0, 0], ["Zn", "3a", 0, 0, 0.4894], ["Te", "3a", 0, 0, 0.6189], ["Se", "3a", 0, 0, 0.1201]], "relaxed_in": "r²SCAN+rVV10", "starting_structure": "a calculated one from the Materials Project"}, "values": {"host_band_gap_eV": 2.0, "stable_charges": [0, -1], "transition_levels": [{"charges": "0/-1", "above_valence_band_eV": 0.06, "below_conduction_band_eV": 1.94, "kind": "shallow acceptor"}]}, "ground_state": {"method": "r²SCAN+rVV10", "program": "our DFT code", "energy_above_hull_meV_per_atom": 31, "magnetic_order": "none"}, "notes_on_the_results": {"notes": ["Charges from +1 to −1 were calculated, in a supercell of 48 atoms whose images lie 11.0 Å apart. There, at one mean-value k-point, away from Γ, VASP relaxed nine defect structures with PBEsol, and then, with r²SCAN+rVV10, the best at each charge that the defect held. A relaxation stops, often at its first step in the second functional, once it is predicted to gain under 4 meV more in the first or 8 meV in the second, and that gain is counted. One that runs out of steps may have up to 50 meV left. The size correction (after Kumagai and Oba) uses a static permittivity of 10.0 to 10.2 by axis. Of two sites it is on the one that is lowest at a charge of −1, by 0.45 eV in PBEsol. Its other charges were started only there, and on another site its levels may differ.", "VASP then ran DD-RSH-CAM on two of the defect's structures and on the perfect cell, with the atoms held. Those are the states that were stable in r²SCAN or might become so, and the hybrid hasn't tested any other charge. The valence-band top is the perfect cell's highest level, moved by r²SCAN's step from its k-point to the true top, and the gap of 2.0 eV is DD-RSH-CAM's by our DFT code. These values leave out spin–orbit coupling, which narrows the ground state's gap by 0.26 eV. DD-RSH-CAM's share of exact exchange falls from 100% at short range to 14% at long range, which is the inverse of the crystal's electronic permittivity, and is half way between at 0.4 Å.", "As the Fermi level rises through the gap, the defect's charge goes from 0 to −1. (0/−1) is shallow: no deeper state of its hole was found, and a hydrogen-like model with a calculated band mass of 0.47 free-electron masses binds it by roughly 0.062 eV. No positive state was found to be stable in the gap.", "Counting from the valence-band top, the study from r²SCAN+rVV10's energies, in HSE06's gap of 1.5 eV, has (0/−1) shallow, about 0.062 eV from the valence-band top by a hydrogen-like model.", "At a charge of −1, it has 3 Se at 2.55 Å and 1 Te at 2.71 Å, where Zn had 3 Se at 2.51 Å and 1 Te at 2.63 Å.", "In DD-RSH-CAM some of the charge is in a band at a charge of 0, so that state is left out.", "These further numbers aren't settled. A state at a charge of 0 isn't counted, since some of the charge is in a band. If it is counted, then by DD-RSH-CAM's own states, at 0 and −1, (0/−1) lies 0.20 eV above the valence-band top. The energy of so spread a hole depends on the cell. At its one k-point, the perfect crystal's highest filled level lies 0.26 eV below the valence-band top, and the hole gains up to 0.24 eV by exchange with itself.", "The remaining notes are on the crystal's structure and ground state.", "Another structure of this formula, one from Alexandria in space group I-42d, lies 17 meV per atom below the crystal."]}, "run_times": {"this_property": ["Our DFT code, r²SCAN DFPT permittivity and Born charges with their ground state (4 atoms, 256 k-points, 864-point k-mesh for the density and further k-points of its own for the field's response): 63 s on 4 vCPUs (AMD EPYC).", "Our DFT code, RPA@r²SCAN dielectric matrix at one q-point with its ground state (4 atoms, 4 k-points, 907 empty bands, 150 eV screening cutoff): 15 s on 16 vCPUs (AMD EPYC).", "Our DFT code, DD-RSH-CAM single point (4 atoms, 196 k-points): 61 s on 16 vCPUs (Intel Xeon).", "Our DFT code, r²SCAN single point, 2 runs (4 atoms): 4 s (108 k-points) and 7 s (392 k-points) on 4 vCPUs.", "Our DFT code, r²SCAN single point with band energies, 3 runs (4 atoms): from 5 s (108 k-points, bands at 68 k-points) to 9 s (108 k-points, bands at 3 k-points) on 4 vCPUs, summing to 19 s.", "Our DFT code, HSE06 single point (4 atoms, 196 k-points): 26 s on 16 vCPUs (Intel Xeon).", "Our DFT code, r²SCAN DFPT Γ-point phonons, permittivity and Born charges with their ground state (4 atoms, 256 k-points, 864-point k-mesh for the density and further k-points of its own for the field's response): 2.5 min on 4 vCPUs (Intel Xeon Platinum 8488C).", "pydefect, finite-size charge corrections, 9 runs: 2 to 3 s each on 4 vCPUs, summing to 19 s.", "Its runs, timed or not, include those on the perfect crystal, and the semilocal search for the defect's structures."]}}